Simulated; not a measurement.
{"formula": "PtSnO4", "space_group": "I4_1md", "property": "band gap under pressure", "method": {"name": "r²SCAN, from cells of slightly less and more volume with the shape and atoms relaxed, at 0 K", "program": "dft", "known_error": "In our tests of r²SCAN on nine mostly stiff crystals without moments, the gap's dE/d ln V was on average 1.0 eV from the measured one and its dE/dP 7 meV per GPa, though a soft crystal's error per GPa can be many times that."}, "notes": ["The slopes leave out spin–orbit coupling, which can change them.", "The remaining notes are on the crystal's structure and ground state.", "In our tests on compounds of Rh, Ir, Pd, Pt or Au with oxygen or a halogen, the gap in r²SCAN was typically 30 to 50% narrower than HSE06's, which may itself be too wide."], "values": {"gap_slope_with_pressure_meV_per_GPa": 23.7, "gap_slope_with_log_volume_eV": -5.42, "least_direct_gap_slope_with_log_volume_eV": -5.47, "hydrostatic_bulk_modulus_GPa": 229}, "structure": {"cell": {"a": 6.564, "c": 6.4}, "sites": [["Pt", "4a", 0, 0, 0], ["Sn", "4a", 0, 0, 0.4945], ["O", "8b", 0, 0.3073, 0.0001], ["O", "8b", 0, 0.309, 0.4929]], "relaxed_in": "r²SCAN", "starting_structure": "a calculated one, made by putting other elements into a structure from the Materials Project or the Crystallography Open Database and relaxing it with the learned potential PET-OMat"}, "ground_state": {"method": "r²SCAN", "program": "dft", "energy_above_hull_meV_per_atom": 18, "band_gap_eV": 1.26, "band_gap_with_spin_orbit_eV": 1.29, "magnetic_order": "none"}, "notes_on_the_results": {"notes": ["With 2% less and more volume (steps of 0.02 in ln V), and the shape and atoms relaxed, the pressure changes by +4.80 and −4.35 GPa, which is a bulk modulus of 229 GPa. Each 1% of volume changes a by 0.41% and c by 0.18%.", "The r²SCAN gap changes by +110 meV when squeezed and by −107 meV when stretched, so dE/d ln V is −5.42 eV and dE/dP is 23.7 meV per GPa.", "The least direct gap changes by +111 meV when squeezed and by −108 meV when stretched, so its dE/d ln V is −5.47 eV and its dE/dP is 23.9 meV per GPa."]}, "run_times": {"this_property": ["r²SCAN relaxation in a fixed cell, 5 runs (12 atoms, 256 k-points): from 8 s (2 steps) to 15 s (4 steps) on 16 vCPUs (AMD EPYC), summing to 56 s.", "r²SCAN single point with band energies, 3 runs (12 atoms, 4×4×4 k-mesh): from 12 s to 16 s (both of those: bands at 42 k-points) on 4 vCPUs (AMD EPYC), summing to 41 s.", "Together these used 18 vCPU-minutes."]}}